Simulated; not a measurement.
{"property": "how strain changes a hop's barrier", "host": "rock-salt TiN", "formula": "TiN", "defect": "Ag on a site of Ti paired with a vacancy of Ti", "symbol": "Ag_Ti–v_Ti", "method": "Plane-wave PAW DFT, in a supercell of 128 sites with 4×4×4 k-points, Methfessel–Paxton smearing of 0.2 eV and the defect's own symmetry, at 0 K and without vibrations, dispersion or spin–orbit coupling. The starts are the lowest form and the highest saddle of the lowest path for long-range travel that a search with elastic bands had found in r²SCAN, without strain and with an older build. That path keeps the vacancy within 4.3 Å of the guest. PBEsol relaxed the atoms to 0.005 eV/Å without strain, and to 0.01 at each strain of the series. The saddle, to twice those forces, came from a minimum-mode search on 2×2×2 k-points that tested its curvature and order once but not its ends, and was mostly followed by relaxations across that mode and our own Newton steps along it. r²SCAN and RPBE each moved the atoms again, without strain. Each method has its own lattice and elastic constants, and its cutoff's middle is 510 eV in PBEsol, 570 eV in r²SCAN and 510 eV in RPBE. Each relaxed cell was searched for lower electronic states of that symmetry. A strained one starts from the unstrained structure and magnetic order, so another form may come lower under strain. Dipoles come from the stress less the perfect supercell's, averaged over the defect's own symmetry.", "known_error": "This kind missed its check against measurements. The main methods missed five measured migration volumes, all small and four of them in metals, by 93% of their mean size on average, and one in its sign. PBEsol came within 15% on average of ten activation volumes of diffusion in Cu, Ag, Au and Al, but those are mostly the vacancy's formation. Five interstitials' anisotropies at rest in bcc metals came within 4% on average, though four were measured only as one range. No compound or saddle's anisotropy was checked. The k-mesh suits the barrier and the migration volume, in which its error mostly cancels, but is coarse for each state's own relaxation volume and dipole. ", "definitions": "Strain and stress are positive in tension. The conventional cell's a lies along x and its b in the plane of x and y, and tensors are listed as xx, yy, zz, yz, xz and xy. The elastic dipole is minus the formation energy's slope in the strain, with the atoms' chemical potentials fixed. The relaxation volume is that energy's slope in the pressure, where 1 Å³ is 6.24 meV/GPa. It's the crystal's change of volume at a fixed number of sites. An atom's listed neighbours are only its nearest, and may leave out bonds that are over about a tenth longer. So these volumes and the series leave out the new site that a vacancy's atom may take elsewhere, which its formation volume and enthalpy would include. The barrier is the saddle's energy over the lowest form's, which needn't lie beside it, and leaves out the defect's formation. The migration dipole is the saddle's less the mean over the lowest form's orientations, and a positive migration volume means that pressure raises the barrier. Under biaxial strain the crystal is a film on the named plane with a free face, and under uniaxial stress a bar along the named direction with free sides, both by linear elasticity. Slopes are for the printed orientation under each equivalent plane or direction. The series takes at each sign the one that lowers the energy most, as if the defect could turn, and does so for the form and the saddle separately, so it gives the easiest copy of this hop, which needn't be enough for long-range travel. The barrier's slopes hold only while a strain splits the lowest form's orientations by less than kT.", "notes": ["Another form lay within 0.15 eV of the lowest, and could fall below it under strain."], "host_crystal": {"space_group": "Fm-3m", "a_b_c_Å": {"PBEsol": [4.204, 4.204, 4.204], "r²SCAN": [4.232, 4.232, 4.232], "RPBE": [4.274, 4.274, 4.274]}, "volume_per_atom_Å3": {"PBEsol": 9.29, "r²SCAN": 9.47, "RPBE": 9.76}, "bulk_modulus_GPa": {"PBEsol": 301, "r²SCAN": 296, "RPBE": 262}, "elastic_constants_in_PBEsol_GPa": {"C11": 644, "C12": 129, "C44": 173}}, "lowest_form": {"structure_in_PBEsol": {"point_group_within_0.04_Å": "mm2", "in_words": "One Ag has 2 N at 2.09 Å and 2 N at 2.27 Å, and lies 0.40 Å from a site of Ti, which in the perfect crystal has 6 neighbours at a mean 2.10 Å. A site of Ti, which in the perfect crystal has 6 neighbours at a mean 2.10 Å, is empty, with 6 N at 2.14 to 2.26 Å from its middle.", "nearest_atoms_Å": ["Ag -0.91 -0.91 0.00", "N 1.13 -1.34 0.00", "N -1.34 1.13 0.00", "N 0.90 0.90 2.14", "N 0.90 0.90 -2.14", "N 3.08 0.91 0.00", "N 0.91 3.08 0.00", "N -1.21 -1.21 2.23", "N -1.21 -1.21 -2.23"]}, "Bader_charges_and_volumes_in_PBEsol": "Ag +0.53 e and 13.2 Å³; the perfect host's N -1.73 e and 10.8 Å³; the perfect host's Ti +1.73 e and 7.8 Å³", "elastic_dipole_eV": {"PBEsol": [7.9, 7.9, 3.8, 0.0, 0.0, -1.8], "r²SCAN": [8.2, 8.2, 4.2, 0.0, 0.0, -2.1], "RPBE": [8.3, 8.3, 4.9, 0.0, 0.0, -2.0]}, "relaxation_volume_Å3": {"PBEsol": 3.5, "r²SCAN": 3.7, "RPBE": 4.4}}, "saddle": {"structure_in_PBEsol": {"point_group_within_0.04_Å": "m", "in_words": "One Ag has 3 N at 2.07 to 2.15 Å, and lies 0.38 Å from a site of Ti, which in the perfect crystal has 6 neighbours at a mean 2.10 Å. One Ti lies between the sites, with 2 N at 1.84 to 1.87 Å and 2 N at 2.06 Å. A site of Ti, which in the perfect crystal has 6 neighbours at a mean 2.10 Å, is empty, with 6 N at 2.02 to 2.32 Å from its middle. A second has the same distances. The host's other largest moves are N by 0.36 Å.", "nearest_atoms_Å": ["Ag -0.91 -1.66 0.91", "Ti 0.26 0.19 -0.26", "N -0.93 0.95 0.93", "N 1.52 0.75 -1.52", "N 1.42 -1.28 0.60", "N -0.60 -1.28 -1.42", "N -0.71 -3.71 0.71", "N 1.36 2.85 0.72", "N -0.72 2.85 -1.36", "N -0.72 -1.33 3.02", "N -3.02 -1.33 0.72", "N 1.36 0.74 2.88", "N 3.53 0.73 0.72", "N -2.88 0.74 -1.36", "N -0.72 0.73 -3.53"]}, "Bader_charges_and_volumes_in_PBEsol": "Ag +0.41 e and 12.6 Å³; Ti +1.81 e and 8.5 Å³", "elastic_dipole_eV": {"PBEsol": [17.5, 15.2, 17.5, 1.7, -9.6, -1.7], "r²SCAN": [17.7, 16.3, 17.7, 1.8, -9.5, -1.8], "RPBE": [17.3, 16.6, 17.3, 1.6, -8.8, -1.6]}, "relaxation_volume_Å3": {"PBEsol": 8.9, "r²SCAN": 9.3, "RPBE": 10.4}}, "hop": {"largest_moves_between_its_ends": "Ti by (2.0, 0.0, 2.0) Å", "barrier_eV": {"PBEsol": 3.44, "r²SCAN": 3.35, "RPBE": 3.06}, "migration_dipole_eV": {"PBEsol": [11.0, 8.7, 11.0, 1.7, -9.6, -1.7], "r²SCAN": [10.8, 9.5, 10.8, 1.8, -9.5, -1.8], "RPBE": [10.1, 9.5, 10.1, 1.6, -8.8, -1.6]}, "migration_volume_Å3": {"PBEsol": 5.4, "r²SCAN": 5.6, "RPBE": 6.1}, "slopes_of_the_barrier": {"meV_per_%_of_biaxial_strain": {"(0 0 1), (1 0 0)": {"PBEsol": -152, "r²SCAN": -155, "RPBE": -150}, "(0 1 0)": {"PBEsol": -184, "r²SCAN": -175, "RPBE": -159}}, "meV_per_%_of_strain_under_uniaxial_stress": {"[1 0 0], [0 0 1]": {"PBEsol": -77, "r²SCAN": -72, "RPBE": -65}, "[0 1 0]": {"PBEsol": -50, "r²SCAN": -56, "RPBE": -57}}}, "classical_rates_with_an_assumed_prefactor_of_1e13_per_s": {"at_400_°C": {"log10_of_hops_per_s": {"PBEsol": -12.8, "r²SCAN": -12.1, "RPBE": -9.9}, "factor_at_1_GPa_of_pressure": {"PBEsol": 0.56, "r²SCAN": 0.55, "RPBE": 0.52}, "range_of_the_methods_in_decades": 2.9}}}, "agreement_of_the_methods": "Each of the defect's volumes and slopes has 3 methods. Of the 7 that aren't close to zero, they agree on every sign, and their range is a median 14% of the largest size.", "series_in_PBEsol": {"hydrostatic_pressure": {"volume_change_%": [-1.5, 0.0, 1.5], "pressure_GPa": [4.67, 0.0, -4.36], "lowest_form": {"mean_distance_from_Ag_to_its_4_nearest_N_Å": [2.168, 2.179, 2.19], "mean_distance_from_an_empty_site_of_Ti_to_its_neighbours_Å": [2.169, 2.188, 2.206]}, "saddle": {"mean_distance_from_Ag_to_its_3_nearest_N_Å": [2.113, 2.121, 2.129], "mean_distance_from_an_empty_site_of_Ti_to_its_neighbours_less_any_that_has_left_its_site_Å": [2.154, 2.169, 2.184]}, "barrier_eV": [3.597, 3.444, 3.291]}, "biaxial_strain_on_(0 0 1)_unless_another_is_named": {"strain_%": [-2.0, -1.0, 0.0, 1.0, 2.0], "stress_GPa": [-16.43, -7.69, 0.0, 6.76, 12.67], "volume_change_per_unit_strain": 1.6, "lowest_form": {"plane": ["(0 1 0)", "(0 1 0)", null, "(0 0 1)", "(0 0 1)"], "mean_distance_from_Ag_to_its_4_nearest_N_Å": [2.146, 2.162, 2.179, 2.18, 2.184], "mean_distance_from_an_empty_site_of_Ti_to_its_neighbours_Å": [2.152, 2.169, 2.188, 2.209, 2.23]}, "saddle": {"plane": ["(0 0 1)", "(0 0 1)", null, "(0 1 0)", "(0 1 0)"], "mean_distance_from_Ag_to_its_3_nearest_N_Å": [2.109, 2.115, 2.121, 2.132, 2.143], "mean_distance_from_an_empty_site_of_Ti_to_its_neighbours_less_any_that_has_left_its_site_Å": [2.139, 2.154, 2.169, 2.186, 2.203]}, "barrier_eV": [3.706, 3.597, 3.444, 3.289, 3.114]}, "uniaxial_stress_along_[1 0 0]_unless_another_is_named": {"strain_%": [-1.0, 0.0, 1.0], "stress_GPa": [-6.35, 0.0, 5.67], "volume_change_per_unit_strain": 0.67, "lowest_form": {"direction": ["[0 0 1]", null, "[1 0 0]"], "mean_distance_from_Ag_to_its_4_nearest_N_Å": [2.165, 2.179, 2.179], "mean_distance_from_an_empty_site_of_Ti_to_its_neighbours_Å": [2.181, 2.188, 2.197]}, "saddle": {"direction": ["[0 1 0]", null, "[1 0 0]"], "mean_distance_from_Ag_to_its_3_nearest_N_Å": [2.121, 2.121, 2.126], "mean_distance_from_an_empty_site_of_Ti_to_its_neighbours_less_any_that_has_left_its_site_Å": [2.163, 2.169, 2.176]}, "barrier_eV": [3.511, 3.444, 3.376]}}, "run_times": ["PBEsol relaxation and search for lower states of the perfect supercell, in the DFT code (128 atoms): 54 s on 32 vCPUs (AMD EPYC).", "PBEsol relaxation and search for lower states, in the DFT code (127 atoms): 338 s on 32 vCPUs (Intel Xeon).", "PBEsol relaxations and searches for lower states under strain of the perfect supercell, in the DFT code, 6 runs (128 atoms): 111 to 701 s each on 32 vCPUs (AMD EPYC).", "PBEsol relaxations and searches for lower states under strain, in the DFT code, 3 runs (127 atoms): 662 to 3,010 s each on 32 vCPUs (Intel Xeon).", "PBEsol saddle search, in the DFT code (127 atoms): 702 s on 32 vCPUs (Intel Xeon).", "PBEsol saddle search and search for lower states, in the DFT code (127 atoms): 907 s on 32 vCPUs (Intel Xeon).", "PBEsol saddle searches and searches for lower states under strain, in the DFT code, 3 runs (127 atoms): 1,347 to 3,110 s each on 32 vCPUs (AMD EPYC, Intel Xeon).", "r²SCAN relaxation and search for lower states of the perfect supercell, in the DFT code (128 atoms): 100 s on 32 vCPUs (AMD EPYC).", "r²SCAN relaxation and search for lower states, in the DFT code (127 atoms): 494 s on 32 vCPUs (AMD EPYC).", "r²SCAN saddle search and search for lower states, in the DFT code (127 atoms): 1,295 s on 32 vCPUs (Intel Xeon).", "RPBE relaxation and search for lower states of the perfect supercell, in the DFT code (128 atoms): 62 s on 32 vCPUs (AMD EPYC).", "RPBE relaxation and search for lower states, in the DFT code (127 atoms): 507 s on 32 vCPUs (Intel Xeon).", "RPBE saddle search and search for lower states, in the DFT code (127 atoms): 978 s on 32 vCPUs (Intel Xeon)."]}